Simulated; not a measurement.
{"formula": "Ti2C", "space_group": "Pbcn", "property": "plasma frequency and Fermi velocity", "method": {"name": "r²SCAN", "program": "The DFT code and BoltzTraP2 26.3.1", "known_error": "In our tests on 28 metals, its plasma frequencies missed the measured ones by 13% in the median and were mostly too high, most of all in the magnets Fe and FeSn, at 1.7 and 2.6 times the measured."}, "notes": ["BoltzTraP2 interpolated the bands from 546 irreducible k-points. The sums over the Fermi surface are at 300 K, without spin–orbit coupling. The plasma frequency is Drude's, unscreened. All electrons are taken to have one mean free path λ, which isn't calculated. Correlations that make electrons heavier are left out."], "caution": "The crystal's structure or ground state is in some doubt; see the notes after the results.", "structure": {"cell": {"a": 4.938, "b": 5.945, "c": 5.324}, "sites": [["Ti", "8d", 0.2375, 0.1227, 0.0826], ["C", "4c", 0, 0.8663, 0.25]], "relaxed_in": "r²SCAN", "starting_structure": "a calculated one from the Alexandria database"}, "values": {"plasma_frequency_eV": 2.47, "rms_fermi_velocity_1e5_m_per_s": 2.17, "resistivity_times_mean_free_path_1e-16_ohm_m2": 18.9, "lowest_plasma_frequency_eV": 1.97, "highest_plasma_frequency_eV": 2.83, "resistivity_times_mean_free_path_along_best_axis_1e-16_ohm_m2": 15.8, "resistivity_times_mean_free_path_along_worst_axis_1e-16_ohm_m2": 25.6}, "ground_state": {"method": "r²SCAN", "program": "dft", "energy_above_hull_meV_per_atom": 67, "magnetic_order": "none"}, "notes_on_the_results": {"notes": ["The plasma frequency is 2.83 eV along a, 2.52 along c and 1.97 along b, with a root mean square of 2.47. On their own k-mesh, these sums have 0.64 states per eV and atom at the Fermi level.", "The resistivity times λ is 15.8 × 10⁻¹⁶ Ω m² along a, 17.6 along c and 25.6 along b, with a harmonic mean of 18.9.", "The remaining notes are on the crystal's structure and ground state.", "Another structure of this formula, one from the Materials Project in space group Fd-3m, lies 62 meV per atom below the crystal."]}, "run_times": {"this_property": ["r²SCAN single point with band energies, 5 runs (12 atoms, 300 k-points): from 10 s (bands at 96 k-points) to 18 s (bands at 320 k-points) on 16 vCPUs (AMD EPYC), summing to 65 s.", "BoltzTraP2, band interpolation and Boltzmann transport, 3 runs (12 atoms, 10 bands): from 3 s (225 irreducible k-points) to 5 s (546 irreducible k-points) on 4 vCPUs (AMD EPYC), summing to 12 s.", "Together these used 18 vCPU-minutes."]}}